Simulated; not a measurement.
{"fragment": "Mo(CO)2", "formula": "MoC2O2", "covered_by": "N*, 12 in the cell, or 10.8 a nm²", "face": "Mo(321)", "about": "Part of a network of reactions for the thermal atomic layer deposition of Mo on itself. The slab was cut from the crystal at rev-vdW-DF2's lattice (a = 3.149 Å), and is 8.2 Å thick, with its lowest 45% of atoms held. It has narrow (110) terraces, between close-packed steps. In rev-vdW-DF2's tests of this slab with Cl, CO and an adatom, a finer k-mesh than the energies' moved an energy of adsorption by up to 0.02 eV (0.9%), a wider cell (where the site was the same) by 0.010 eV (0.5%), and more held layers by 0.007 eV (0.4%), where the percentages are of those energies' mean size.", "method": "Plane-wave PAW DFT in our DFT code. rev-vdW-DF2 made the structures and vibrations, from starts that learned potentials proposed, and r²SCAN+rVV10, optB88-vdW and RPBE are single points on those structures. optB88-vdW is close kin to rev-vdW-DF2, so their agreement shows little. RPBE has no dispersion, so it binds large fragments too weakly, to the slab and to each other. A star marks what is adsorbed. Energies are electronic, with no zero-point energy unless they say so. PET-MAD ran with D3 dispersion. The slab is Mo66, with its lowest 30 atoms held, in a cell of 1.11 nm² by 25 Å, with a dipole correction. Its k-mesh is 2×2 shifted for structures and 3×3 for energies, which are extrapolated from a Gaussian smearing of 0.2 eV. Each energy had a search for lower electronic states. rev-vdW-DF2's also tested for a magnet, and the other methods have spin only where it found one. In a bond or a structure the slab's atoms are marked (s) and the layer's (l), and z is from the slab's highest atom under the layer alone. Atoms count as bonded within 1.22 times the sum of their covalent radii plus 0.1 Å, and hollows of different stacking aren't told apart. Wavenumbers are with the slab held still, so by the reduced mass the stretch of a bond to one of its atoms is too low, by up to about half where that atom is much the lighter. The layer is held still too, so the stretch of a heavy atom's bond to one of its light atoms can be several times too low. The layer's copies are spectators, and whatever the equation names is added to them. Every structure has that same count, which stay whole on the slab but are arranged anew, and its energy is taken against the layer alone, as its own search arranged it, which needn't be the lowest way. What is added can squeeze the spectators into the rest of a small cell, which can cost more than on a wide face at this coverage. Only a metal atom that is added, bare or in a complex, may bond to spectators, and not if one of its ligands is their like. Any other bond to one counts as another species, and so as another step. Whether such a layer would form, or last at a process's temperature, isn't tested here.", "the_layer_alone_in_rev-vdW-DF2": {"copies_by_their_bonds": {"N to 4 Mo": 6, "N to 3 Mo": 4, "N to 5 Mo": 1, "N to 2 Mo": 1}, "it_rebuilds_the_face": "It moves atoms of the slab by up to about 0.8 Å."}, "known_errors": ["Against 9 binding energies of H, O and small molecules on Ru, Rh and Ir, derived from measurements, the mean absolute error was 0.33 eV (29% of the mean size) in rev-vdW-DF2, 0.49 (43%) in r²SCAN+rVV10, 0.33 (29%) in optB88-vdW and 0.29 (25%) in RPBE. In rev-vdW-DF2, all of them were too strong. RPBE's error is mostly that of NH₃ and two alkanes, which it binds too weakly or not at all. In rev-vdW-DF2, 7 differences between them of over 0.2 eV (0.61 on average) were 25% off, and 100% had the right sign. So rev-vdW-DF2 missed our pass mark (0.2 eV and 25%, with differences under 50% off and 85% right in sign). Trends between faces are barely tested. No measured case had a halogen, a precursor or a large ligand, or was on Mo or a compound.", "In all 26 whole reactions that were checked against tabulated enthalpies (of metal halides, carbonyls and RuO₄), all four methods put the way from the gaseous precursor to the film too far uphill, by a mean 1.6 to 1.9 eV a molecule (47% to 57% of the mean size). Their spread doesn't show this error, and how it's shared among the steps is unknown.", "That check is of clean faces. Among spectators only two values were checked, water's binding among O on Ru and CO's barrier to burning among O on Rh (with 0.44 of a layer, against the measured 0.5), and the mean absolute error was 0.18 eV (20% of the mean size) in rev-vdW-DF2, 0.33 (37%) in r²SCAN+rVV10, 0.18 (21%) in optB88-vdW and 0.27 (30%) in RPBE. These are too few for a pass.", "A lower arrangement may exist. A fragment that is no step's reactant has seldom had such a start.", "Of 161 random states and tops on covered faces, a search twice as long from another seed found one lower by over 0.1 eV for 29 (18%), by 1.12 eV at most, and only a higher one for 25. It found one for 1 of the 2 that had none.", "In 14 random cases with no spin in the narrower cells, VASP's r²SCAN+rVV10 gave the saddles' heights over their two ends within 0.008 eV of this program's on average (1.0% of their mean size), and 0.04 eV at worst."], "search": "The learned potential PET-MAD relaxed 68 starts, and then 48 changes to the lowest. One more had DFT's state on the clean face, held while the spectators settled. Some were set aside, as two spectators came within bonding distance (9 starts); it bonded to a spectator (2 starts); it broke up (1 start). Another learned potential relaxed the lowest again. DFT relaxed 6 of the proposed structures.", "reaction": "Mo(solid) + 2 CH4(g) + 2 H2O(g) → Mo(CO)2* + 6 H2(g)", "its_energy_eV": {"covered": {"rev-vdW-DF2": 2.44, "r²SCAN+rVV10": 2.61, "optB88-vdW": 2.12, "RPBE": 3.07, "range": "0.95 eV, 37% of their mean size (0.49 eV without RPBE)", "signs": "agree"}, "clean": {"rev-vdW-DF2": 1.08, "r²SCAN+rVV10": 1.25, "optB88-vdW": 1.07, "RPBE": 2.34}}, "rise_from_the_clean_face_eV": {"rev-vdW-DF2": 1.35, "r²SCAN+rVV10": 1.36, "optB88-vdW": 1.05, "RPBE": 0.73, "range": "0.63 eV, 56% of their mean size (0.31 eV without RPBE)", "signs": "agree"}, "in_rev-vdW-DF2": {"bonded": "Mo to 6 Mo; Mo to a spectator's N", "bonded_on_the_clean_face": "Mo to 6 Mo; C to 2 Mo; C to 4 Mo; O to 3 Mo", "bonds_to_the_slab_Å": {"Mo1–Mo(s)": [2.61, 2.82, 2.86, 3.04, 3.17, 3.21]}, "own_bonds_Å": {"Mo1–C2": 2.06, "C2–O3": 1.15, "Mo1–C4": 2.03, "C4–O5": 1.16}, "bader_charge_e": 0.24, "bader_charges_e": {"Mo1": 0.86, "C2": 0.85, "O3": -1.08, "C4": 0.7, "O5": -1.1}, "work_function_eV": {"the_layer_alone": 5.4, "with_it": 5.63}, "wavenumbers_cm-1": "29 52 92 109 134 160 221 330 361 379 436 440 457 1894 1989", "to_the_nearest_spectators_Å": ["Mo1–N(l) 1.96", "C2–N(l) 2.72", "O5–N(l) 3.09"], "structure_Å": "Mo1 0.00 0.00 0.51; C2 1.33 0.72 1.91; O3 1.90 1.05 2.85; C4 -1.22 1.40 1.35; O5 -1.86 2.12 2.00; Mo(s) 1.33 -1.59 -1.95; Mo(s) -0.71 0.17 -1.99; Mo(s) 0.31 2.65 -1.18; Mo(s) 2.27 0.89 -0.97; Mo(s) -2.85 -0.53 -0.37; Mo(s) -1.03 -2.49 -0.29; N(l) 0.45 -1.85 0.95; N(l) 3.39 1.67 0.42; N(l) -3.37 3.06 -0.54"}, "doubts": ["Some of these results are doubtful; see the notes after them."], "notes_on_the_results": {"doubts": ["Mo(CO)2*, with the layer, moves an atom of the slab by about 1.24 Å, so it doesn't simply lie on the face as that was cut."]}, "run_times": ["a search for a fragment's layers with the learned potential PET-MAD (90 atoms): 2,764 s on 16 vCPUs (AMD EPYC).", "anneals by molecular dynamics, and relaxations with a learned potential, and not DFT (78 atoms): 84 s on one shared H100.", "relaxations with a learned potential, and not DFT, 2 runs (78 to 83 atoms): 1 to 2 s each on one shared H100.", "rev-vdW-DF2 relaxation of a slab in our DFT code, 11 runs (78 to 83 atoms): 69 to 509 s each on 16 vCPUs (AMD EPYC, Intel Xeon).", "rev-vdW-DF2 single point on a slab in our DFT code, with a search for lower electronic states, 5 runs (78 to 83 atoms): 51 to 1,384 s each on 16 vCPUs (AMD EPYC, Intel Xeon).", "a search for a fragment's poses with the learned potential PET-MAD (71 atoms): 719 s on 16 vCPUs (Intel Xeon).", "a search for a fragment's poses among spectators with the learned potential PET-MAD (83 atoms): 730 s on 16 vCPUs (Intel Xeon).", "a search for spectators' places around a held fragment with the learned potential PET-MAD (83 atoms): 189 s on 16 vCPUs (Intel Xeon).", "r²SCAN+rVV10 single point on a slab in our DFT code, with a search for lower electronic states, 2 runs (78 to 83 atoms): 215 to 586 s each on 16 vCPUs (AMD EPYC, Intel Xeon).", "optB88-vdW single point on a slab in our DFT code, with a search for lower electronic states, 2 runs (78 to 83 atoms): 56 to 79 s each on 16 vCPUs (AMD EPYC, Intel Xeon).", "RPBE single point on a slab in our DFT code, with a search for lower electronic states, 2 runs (78 to 83 atoms): 39 to 66 s each on 16 vCPUs (AMD EPYC).", "rev-vdW-DF2 force constants of an adsorbate by finite differences in our DFT code (83 atoms): 709 s on 16 vCPUs (Intel Xeon)."]}